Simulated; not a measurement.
{"formula": "Sc3NiRu2Ga3", "space_group": "P-62m", "property": "optical response and colour of a metal", "method": {"name": "r²SCAN", "program": "dft", "known_error": "In our tests on 21 metals, its reflectance near 633 nm missed the measured one by 4 percentage points in the median, but by 19 to 28 in copper, TiN and AuAl₂, and in an earlier test by 38 in VN."}, "notes": ["The spectrum is that of independent particles, without local fields or spin–orbit coupling. The free electrons' damping isn't calculated, but taken as 0.1 eV. The transitions between bands are smeared by 0.1 eV, and their lifetimes, which would smooth peaks and dips, are left out.", "A reflectance is a flat surface's at normal incidence, and the colour is that of its mirror reflection in daylight. They and ε are means over polarisations. The film is free-standing and has that mean ε, and the sunlight is AM1.5G. The sphere is far smaller than the wavelength, and a value for a range is a mean over photon energy.", "The lowest plasmon is taken as the first energy at which ε₁ rises through zero with an ε₂ under 2, or under 5 if that zero is sharp. The strongest peak of energy loss can lie far higher. Over 8 eV ε₁ often grazes zero, so the plasmon can be many eV wide, and another zero could have counted. Its energy hasn't been tested against measurement."], "structure": {"cell": {"a": 7.034, "c": 3.383}, "sites": [["Sc", "3f", 0.3965, 0, 0], ["Ni", "1a", 0, 0, 0], ["Ru", "2d", "1/3", "2/3", 0.5], ["Ga", "3g", 0.7411, 0, 0.5]], "relaxed_in": "r²SCAN", "starting_structure": "a calculated one from the Open Quantum Materials Database"}, "values": {"unscreened_plasma_energy_of_free_electrons_eV": 3.95, "least_unscreened_plasma_energy_over_polarisations_eV": 3.13, "polarisation_of_plasmon_and_onset": "along c", "lowest_plasmon_eV": 14.73, "interband_onset_eV": null, "reflectance_percent": {"450 nm": 54, "550 nm": 53, "633 nm": 51, "650 nm": 52}, "permittivity_at_633_nm": {"ε1": 1.2, "ε2": 17}, "interband_ε2": {"0.5 eV": 84, "0.75 eV": 72, "1 eV": 47, "1.25 eV": 27, "1.5 eV": 19, "2 eV": 18, "3 eV": 15, "5 eV": 9.0}, "colour_CIELAB": {"L*": 78, "a*": -2, "b*": -1, "C*": 2}, "sunlight_absorbed_by_an_opaque_piece_percent": 39, "daylight_through_a_10_nm_film_percent": 22, "width_of_hyperbolic_range_eV": 0.0, "absorption_of_a_small_sphere_in_water_um2_per_um3": {"400 to 700 nm": 14, "700 to 1350 nm": 5.6}, "mean_interband_ε2_from_800_to_2500_nm": 48}, "ground_state": {"method": "r²SCAN", "program": "dft", "energy_above_hull_meV_per_atom": 55, "magnetic_order": "none"}, "notes_on_the_results": {"notes": ["The free electrons' plasma energy is 3.95 eV (3.1 across c and 5.2 along c). The plasmon is given for light polarised along c, where the crystal conducts best. That polarisation's ε₁ first rises through zero at 1.58 eV, but with an ε₂ of 14 that is too damped to count as a plasmon. The lowest zero that is sharp, or has little loss, is the plasmon at 14.73 eV.", "For light polarised along c, the ε₂ of the transitions between bands is already over 1 at 0.3 eV, the lowest energy that is looked at, so no onset is given. A clear window, in which it stays under 1 just above the plasmon, is looked for only where the plasmon lies under 5 eV.", "At 633 nm, by axis, ε is −1.9 + 18i across c and 7.5 + 16i along c. Depending on the polarisation, it reflects 54% across c and 45% along c, a contrast of 9 points.", "The absorption of a small sphere of it in water has no strong, clear peak between 0.5 and 5 eV, but rises to 60 μm² per μm³ by 5 eV. The sphere's plasmon needs ε₁ near −3.5 and a small ε₂.", "From 1.58 eV to 2.09 eV, ε₁ is negative for one polarisation and positive for another, and that is the widest of several such stretches. But to count as hyperbolic it has to be larger in size than ε₂ in both, and no such range is 0.05 eV wide. Within that stretch it comes nearest at 1.84 eV, where ε is −4.7 + 20i across c and 3.5 + 14i along c."]}, "run_times": {"this_property": ["r²SCAN single point with independent-particle optics (9 atoms, 468 k-points, 137 bands, k·p interpolation between the k-points): 88 s on 4 vCPUs (AMD EPYC)."]}}